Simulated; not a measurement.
{"series": "on Ge(100)-(2×1), with one OH and one H on each dimer, and every OH on the same side of the row: a precursor of Si binds at O–H and loses Cl as HCl", "what_changes": "the rest of the precursor", "about": "These values are gathered from the members' own records, and the series may have further members that aren't given here. A pair of members is compared in the methods that have both. The methods disagree on it if two put it in opposite orders, each by more than any stated margin, and it's otherwise too close to tell if one is within that margin. Signs are counted likewise. A percentage is null where the mean size is within the margin. Agreement between methods doesn't show that they're right.", "quantities": [{"quantity": "the barrier from the lowest earlier minimum on the surface to the saddle, in eV", "methods_and_checks": ["Plane-wave PAW DFT on slabs in the DFT code, with no zero-point terms. A learned potential proposed the structures, r²SCAN+rVV10 converged them, and any other method is a single point on those. This sort of step missed our check against measurements. Against 4 measured apparent activation energies, of silanes with silica's OH and of water with Al–CH₃, with zero-point terms added, r²SCAN+rVV10 was off by 0.27 eV on average (31% of their mean size), and too low in 2. On the same structures the error was 0.26 eV (30%) in HSE06-D3(BJ), 0.28 eV (33%) in rev-vdW-DF2, 0.48 eV (56%) in RPBE. Of 5 differences over 0.3 eV between those cases, r²SCAN+rVV10 had the right sign in 3, and was off by 0.45 eV (55%) on average. One reference was measured in supercritical CO₂, and one is our slope through two measured rates. No barrier of a metal precursor, or on a nitride, was checked. As a rough test of energies, one molecule's ligand exchanges in r²SCAN+rVV10 released this share of a whole cycle's measured heat, which includes the film's condensation: 72% for Al₂O₃. RPBE has no dispersion term, so can put a state that dispersion binds, as it does a large adsorbed molecule, far too high. The methods' agreement is therefore also counted without it. A value “on a cluster” is a hybrid's on the slab, corrected to the named method on a cluster that is cut from it, and so isn't independent of that hybrid's."], "members": [{"member": "SiCl₄", "note": "Its value was withheld."}, {"member": "SiH₂Cl₂", "note": "In its adsorbed state a bond of the gas is already over 20% longer.", "r²SCAN+rVV10": 0.23, "CCSD(T) on a cluster": 0.19, "HSE06-D3(BJ)": 0.23, "rev-vdW-DF2": 0.24, "RPBE": 0.46, "ωB97M-V": 0.2}, {"member": "Si₂Cl₆", "note": "Its own record lists a doubt. In its adsorbed state a bond of the gas is already over 20% longer.", "r²SCAN+rVV10": 0.28, "CCSD(T) on a cluster": 0.39, "HSE06-D3(BJ)": 0.33, "rev-vdW-DF2": 0.3, "RPBE": 0.48, "ωB97M-V": 0.34}], "agreement": {"margin": 0.03, "all methods but CCSD(T) on a cluster and RPBE": {"on_each_member's_sign": {"agree": 2, "disagree": 0}, "on_each_pair's_order": {"agree": 1, "disagree": 0}}, "all methods": {"on_each_member's_sign": {"agree": 2, "disagree": 0}, "on_each_pair's_order": {"agree": 0, "disagree": 0, "too_close_to_tell": 1}}, "HSE06-D3(BJ) against r²SCAN+rVV10": {"on_each_member's_sign": {"agree": 2, "disagree": 0}, "on_each_pair's_order": {"agree": 1, "disagree": 0}, "mean_difference": 0.025, "mean_absolute_difference_as_percent_of_the_mean_size": 9.8, "mean_absolute_difference_in_changes_between_members_as_percent_of_their_mean_size": 100.0}, "rev-vdW-DF2 against r²SCAN+rVV10": {"on_each_member's_sign": {"agree": 2, "disagree": 0}, "on_each_pair's_order": {"agree": 1, "disagree": 0}, "mean_difference": 0.015, "mean_absolute_difference_as_percent_of_the_mean_size": 5.9, "mean_absolute_difference_in_changes_between_members_as_percent_of_their_mean_size": 20.0}, "ωB97M-V against r²SCAN+rVV10": {"on_each_member's_sign": {"agree": 2, "disagree": 0}, "on_each_pair's_order": {"agree": 1, "disagree": 0}, "mean_difference": 0.015, "mean_absolute_difference_as_percent_of_the_mean_size": 17.6, "mean_absolute_difference_in_changes_between_members_as_percent_of_their_mean_size": 180.0}, "CCSD(T) on a cluster against r²SCAN+rVV10": {"on_each_member's_sign": {"agree": 2, "disagree": 0}, "on_each_pair's_order": {"agree": 1, "disagree": 0}, "mean_difference": 0.035, "mean_absolute_difference_as_percent_of_the_mean_size": 29.4, "mean_absolute_difference_in_changes_between_members_as_percent_of_their_mean_size": 300.0}, "RPBE against r²SCAN+rVV10": {"on_each_member's_sign": {"agree": 2, "disagree": 0}, "on_each_pair's_order": {"agree": 0, "disagree": 0, "too_close_to_tell": 1}, "mean_difference": 0.215, "mean_absolute_difference_as_percent_of_the_mean_size": 84.3, "mean_absolute_difference_in_changes_between_members_as_percent_of_their_mean_size": 60.0}}}, {"quantity": "the largest rise on the whole way from the reactants to the products, any desorption included, in eV", "methods_and_checks": ["Plane-wave PAW DFT on slabs in the DFT code, with no zero-point terms. A learned potential proposed the structures, r²SCAN+rVV10 converged them, and any other method is a single point on those. This sort of step missed our check against measurements. Against 4 measured apparent activation energies, of silanes with silica's OH and of water with Al–CH₃, with zero-point terms added, r²SCAN+rVV10 was off by 0.27 eV on average (31% of their mean size), and too low in 2. On the same structures the error was 0.26 eV (30%) in HSE06-D3(BJ), 0.28 eV (33%) in rev-vdW-DF2, 0.48 eV (56%) in RPBE. Of 5 differences over 0.3 eV between those cases, r²SCAN+rVV10 had the right sign in 3, and was off by 0.45 eV (55%) on average. One reference was measured in supercritical CO₂, and one is our slope through two measured rates. No barrier of a metal precursor, or on a nitride, was checked. As a rough test of energies, one molecule's ligand exchanges in r²SCAN+rVV10 released this share of a whole cycle's measured heat, which includes the film's condensation: 72% for Al₂O₃. RPBE has no dispersion term, so can put a state that dispersion binds, as it does a large adsorbed molecule, far too high. The methods' agreement is therefore also counted without it. A value “on a cluster” is a hybrid's on the slab, corrected to the named method on a cluster that is cut from it, and so isn't independent of that hybrid's."], "members": [{"member": "SiCl₄", "note": "Its value was withheld."}, {"member": "SiH₂Cl₂", "note": "In its adsorbed state a bond of the gas is already over 20% longer.", "r²SCAN+rVV10": 0.47, "CCSD(T) on a cluster": 0.43, "HSE06-D3(BJ)": 0.47, "rev-vdW-DF2": 0.42, "RPBE": 0.71, "ωB97M-V": 0.44}, {"member": "Si₂Cl₆", "note": "Its own record lists a doubt. In its adsorbed state a bond of the gas is already over 20% longer.", "r²SCAN+rVV10": 0.35, "CCSD(T) on a cluster": 0.39, "HSE06-D3(BJ)": 0.33, "rev-vdW-DF2": 0.3, "RPBE": 1.14, "ωB97M-V": 0.34}], "agreement": {"margin": 0.03, "all methods but CCSD(T) on a cluster and RPBE": {"on_each_member's_sign": {"agree": 2, "disagree": 0}, "on_each_pair's_order": {"agree": 1, "disagree": 0}}, "all methods": {"on_each_member's_sign": {"agree": 2, "disagree": 0}, "on_each_pair's_order": {"agree": 0, "disagree": 1}}, "HSE06-D3(BJ) against r²SCAN+rVV10": {"on_each_member's_sign": {"agree": 2, "disagree": 0}, "on_each_pair's_order": {"agree": 1, "disagree": 0}, "mean_difference": -0.01, "mean_absolute_difference_as_percent_of_the_mean_size": 2.4, "mean_absolute_difference_in_changes_between_members_as_percent_of_their_mean_size": 16.7}, "rev-vdW-DF2 against r²SCAN+rVV10": {"on_each_member's_sign": {"agree": 2, "disagree": 0}, "on_each_pair's_order": {"agree": 1, "disagree": 0}, "mean_difference": -0.05, "mean_absolute_difference_as_percent_of_the_mean_size": 12.2, "mean_absolute_difference_in_changes_between_members_as_percent_of_their_mean_size": 0.0}, "ωB97M-V against r²SCAN+rVV10": {"on_each_member's_sign": {"agree": 2, "disagree": 0}, "on_each_pair's_order": {"agree": 1, "disagree": 0}, "mean_difference": -0.02, "mean_absolute_difference_as_percent_of_the_mean_size": 4.9, "mean_absolute_difference_in_changes_between_members_as_percent_of_their_mean_size": 16.7}, "CCSD(T) on a cluster against r²SCAN+rVV10": {"on_each_member's_sign": {"agree": 2, "disagree": 0}, "on_each_pair's_order": {"agree": 1, "disagree": 0}, "mean_difference": 0.0, "mean_absolute_difference_as_percent_of_the_mean_size": 9.8, "mean_absolute_difference_in_changes_between_members_as_percent_of_their_mean_size": 66.7}, "RPBE against r²SCAN+rVV10": {"on_each_member's_sign": {"agree": 2, "disagree": 0}, "on_each_pair's_order": {"agree": 0, "disagree": 1}, "mean_difference": 0.515, "mean_absolute_difference_as_percent_of_the_mean_size": 125.6, "mean_absolute_difference_in_changes_between_members_as_percent_of_their_mean_size": 458.3}}}, {"quantity": "the saddle's energy from the gas, in eV", "methods_and_checks": ["Plane-wave PAW DFT on slabs in the DFT code, with no zero-point terms. A learned potential proposed the structures, r²SCAN+rVV10 converged them, and any other method is a single point on those. This sort of step missed our check against measurements. Against 4 measured apparent activation energies, of silanes with silica's OH and of water with Al–CH₃, with zero-point terms added, r²SCAN+rVV10 was off by 0.27 eV on average (31% of their mean size), and too low in 2. On the same structures the error was 0.26 eV (30%) in HSE06-D3(BJ), 0.28 eV (33%) in rev-vdW-DF2, 0.48 eV (56%) in RPBE. Of 5 differences over 0.3 eV between those cases, r²SCAN+rVV10 had the right sign in 3, and was off by 0.45 eV (55%) on average. One reference was measured in supercritical CO₂, and one is our slope through two measured rates. No barrier of a metal precursor, or on a nitride, was checked. As a rough test of energies, one molecule's ligand exchanges in r²SCAN+rVV10 released this share of a whole cycle's measured heat, which includes the film's condensation: 72% for Al₂O₃. RPBE has no dispersion term, so can put a state that dispersion binds, as it does a large adsorbed molecule, far too high. The methods' agreement is therefore also counted without it. A value “on a cluster” is a hybrid's on the slab, corrected to the named method on a cluster that is cut from it, and so isn't independent of that hybrid's."], "members": [{"member": "SiCl₄", "r²SCAN+rVV10": -0.15, "CCSD(T) on a cluster": -0.14, "HSE06-D3(BJ)": -0.27, "rev-vdW-DF2": -0.09, "RPBE": 1.11, "ωB97M-V": -0.27}, {"member": "SiH₂Cl₂", "note": "In its adsorbed state a bond of the gas is already over 20% longer.", "r²SCAN+rVV10": -0.32, "CCSD(T) on a cluster": -0.29, "HSE06-D3(BJ)": -0.37, "rev-vdW-DF2": -0.27, "RPBE": 0.71, "ωB97M-V": -0.36}, {"member": "Si₂Cl₆", "note": "Its own record lists a doubt. In its adsorbed state a bond of the gas is already over 20% longer.", "r²SCAN+rVV10": -0.47, "CCSD(T) on a cluster": -0.49, "HSE06-D3(BJ)": -0.54, "rev-vdW-DF2": -0.4, "RPBE": 1.14, "ωB97M-V": -0.55}], "agreement": {"margin": 0.03, "all methods but CCSD(T) on a cluster and RPBE": {"on_each_member's_sign": {"agree": 3, "disagree": 0}, "on_each_pair's_order": {"agree": 3, "disagree": 0}}, "all methods": {"on_each_member's_sign": {"agree": 0, "disagree": 3}, "on_each_pair's_order": {"agree": 1, "disagree": 1, "too_close_to_tell": 1}}, "HSE06-D3(BJ) against r²SCAN+rVV10": {"on_each_member's_sign": {"agree": 3, "disagree": 0}, "on_each_pair's_order": {"agree": 3, "disagree": 0}, "mean_difference": -0.08, "mean_absolute_difference_as_percent_of_the_mean_size": 25.5, "mean_absolute_difference_in_changes_between_members_as_percent_of_their_mean_size": 21.9}, "rev-vdW-DF2 against r²SCAN+rVV10": {"on_each_member's_sign": {"agree": 3, "disagree": 0}, "on_each_pair's_order": {"agree": 3, "disagree": 0}, "mean_difference": 0.06, "mean_absolute_difference_as_percent_of_the_mean_size": 19.1, "mean_absolute_difference_in_changes_between_members_as_percent_of_their_mean_size": 6.2}, "ωB97M-V against r²SCAN+rVV10": {"on_each_member's_sign": {"agree": 3, "disagree": 0}, "on_each_pair's_order": {"agree": 3, "disagree": 0}, "mean_difference": -0.08, "mean_absolute_difference_as_percent_of_the_mean_size": 25.5, "mean_absolute_difference_in_changes_between_members_as_percent_of_their_mean_size": 25.0}, "CCSD(T) on a cluster against r²SCAN+rVV10": {"on_each_member's_sign": {"agree": 3, "disagree": 0}, "on_each_pair's_order": {"agree": 3, "disagree": 0}, "mean_difference": 0.00667, "mean_absolute_difference_as_percent_of_the_mean_size": 6.4, "mean_absolute_difference_in_changes_between_members_as_percent_of_their_mean_size": 15.6}, "RPBE against r²SCAN+rVV10": {"on_each_member's_sign": {"agree": 0, "disagree": 3}, "on_each_pair's_order": {"agree": 1, "disagree": 1, "too_close_to_tell": 1}, "mean_difference": 1.3, "mean_absolute_difference_as_percent_of_the_mean_size": 414.9, "mean_absolute_difference_in_changes_between_members_as_percent_of_their_mean_size": 181.2}}}, {"quantity": "the adsorption energy, in eV", "methods_and_checks": ["Plane-wave PAW DFT on slabs in the DFT code, with no zero-point terms. A learned potential proposed the structures, r²SCAN+rVV10 converged them, and any other method is a single point on those. This sort of step missed our check against measurements. Against 4 measured apparent activation energies, of silanes with silica's OH and of water with Al–CH₃, with zero-point terms added, r²SCAN+rVV10 was off by 0.27 eV on average (31% of their mean size), and too low in 2. On the same structures the error was 0.26 eV (30%) in HSE06-D3(BJ), 0.28 eV (33%) in rev-vdW-DF2, 0.48 eV (56%) in RPBE. Of 5 differences over 0.3 eV between those cases, r²SCAN+rVV10 had the right sign in 3, and was off by 0.45 eV (55%) on average. One reference was measured in supercritical CO₂, and one is our slope through two measured rates. No barrier of a metal precursor, or on a nitride, was checked. As a rough test of energies, one molecule's ligand exchanges in r²SCAN+rVV10 released this share of a whole cycle's measured heat, which includes the film's condensation: 72% for Al₂O₃. RPBE has no dispersion term, so can put a state that dispersion binds, as it does a large adsorbed molecule, far too high. The methods' agreement is therefore also counted without it. A value “on a cluster” is a hybrid's on the slab, corrected to the named method on a cluster that is cut from it, and so isn't independent of that hybrid's."], "members": [{"member": "SiCl₄", "r²SCAN+rVV10": -0.51, "CCSD(T) on a cluster": -0.46, "HSE06-D3(BJ)": -0.6, "rev-vdW-DF2": -0.49, "RPBE": 0.85, "ωB97M-V": -0.59}, {"member": "SiH₂Cl₂", "note": "In its adsorbed state a bond of the gas is already over 20% longer.", "r²SCAN+rVV10": -0.65, "CCSD(T) on a cluster": -0.54, "HSE06-D3(BJ)": -0.7, "rev-vdW-DF2": -0.64, "RPBE": 0.39, "ωB97M-V": -0.67}, {"member": "Si₂Cl₆", "note": "Its own record lists a doubt. In its adsorbed state a bond of the gas is already over 20% longer.", "r²SCAN+rVV10": -0.79, "CCSD(T) on a cluster": -0.76, "HSE06-D3(BJ)": -0.89, "rev-vdW-DF2": -0.75, "RPBE": 0.74, "ωB97M-V": -0.91}], "agreement": {"margin": 0.03, "all methods but CCSD(T) on a cluster and RPBE": {"on_each_member's_sign": {"agree": 3, "disagree": 0}, "on_each_pair's_order": {"agree": 3, "disagree": 0}}, "all methods": {"on_each_member's_sign": {"agree": 0, "disagree": 3}, "on_each_pair's_order": {"agree": 2, "disagree": 1}}, "HSE06-D3(BJ) against r²SCAN+rVV10": {"on_each_member's_sign": {"agree": 3, "disagree": 0}, "on_each_pair's_order": {"agree": 3, "disagree": 0}, "mean_difference": -0.08, "mean_absolute_difference_as_percent_of_the_mean_size": 12.3, "mean_absolute_difference_in_changes_between_members_as_percent_of_their_mean_size": 17.9}, "rev-vdW-DF2 against r²SCAN+rVV10": {"on_each_member's_sign": {"agree": 3, "disagree": 0}, "on_each_pair's_order": {"agree": 3, "disagree": 0}, "mean_difference": 0.0233, "mean_absolute_difference_as_percent_of_the_mean_size": 3.6, "mean_absolute_difference_in_changes_between_members_as_percent_of_their_mean_size": 10.7}, "ωB97M-V against r²SCAN+rVV10": {"on_each_member's_sign": {"agree": 3, "disagree": 0}, "on_each_pair's_order": {"agree": 3, "disagree": 0}, "mean_difference": -0.0733, "mean_absolute_difference_as_percent_of_the_mean_size": 11.3, "mean_absolute_difference_in_changes_between_members_as_percent_of_their_mean_size": 35.7}, "CCSD(T) on a cluster against r²SCAN+rVV10": {"on_each_member's_sign": {"agree": 3, "disagree": 0}, "on_each_pair's_order": {"agree": 3, "disagree": 0}, "mean_difference": 0.0633, "mean_absolute_difference_as_percent_of_the_mean_size": 9.7, "mean_absolute_difference_in_changes_between_members_as_percent_of_their_mean_size": 28.6}, "RPBE against r²SCAN+rVV10": {"on_each_member's_sign": {"agree": 0, "disagree": 3}, "on_each_pair's_order": {"agree": 2, "disagree": 1}, "mean_difference": 1.31, "mean_absolute_difference_as_percent_of_the_mean_size": 201.5, "mean_absolute_difference_in_changes_between_members_as_percent_of_their_mean_size": 175.0}}}, {"quantity": "the reaction energy, in eV", "methods_and_checks": ["Plane-wave PAW DFT on slabs in the DFT code, with no zero-point terms. A learned potential proposed the structures, r²SCAN+rVV10 converged them, and any other method is a single point on those. This sort of step missed our check against measurements. Against 4 measured apparent activation energies, of silanes with silica's OH and of water with Al–CH₃, with zero-point terms added, r²SCAN+rVV10 was off by 0.27 eV on average (31% of their mean size), and too low in 2. On the same structures the error was 0.26 eV (30%) in HSE06-D3(BJ), 0.28 eV (33%) in rev-vdW-DF2, 0.48 eV (56%) in RPBE. Of 5 differences over 0.3 eV between those cases, r²SCAN+rVV10 had the right sign in 3, and was off by 0.45 eV (55%) on average. One reference was measured in supercritical CO₂, and one is our slope through two measured rates. No barrier of a metal precursor, or on a nitride, was checked. As a rough test of energies, one molecule's ligand exchanges in r²SCAN+rVV10 released this share of a whole cycle's measured heat, which includes the film's condensation: 72% for Al₂O₃. RPBE has no dispersion term, so can put a state that dispersion binds, as it does a large adsorbed molecule, far too high. The methods' agreement is therefore also counted without it. A value “on a cluster” is a hybrid's on the slab, corrected to the named method on a cluster that is cut from it, and so isn't independent of that hybrid's."], "members": [{"member": "SiCl₄", "r²SCAN+rVV10": -0.6, "CCSD(T) on a cluster": -0.74, "HSE06-D3(BJ)": -0.71, "rev-vdW-DF2": -0.53, "RPBE": 0.22, "ωB97M-V": -0.71}, {"member": "SiH₂Cl₂", "note": "In its adsorbed state a bond of the gas is already over 20% longer.", "r²SCAN+rVV10": -0.43, "HSE06-D3(BJ)": -0.52, "rev-vdW-DF2": -0.39, "RPBE": 0.17, "ωB97M-V": -0.53}, {"member": "Si₂Cl₆", "note": "Its own record lists a doubt. In its adsorbed state a bond of the gas is already over 20% longer.", "r²SCAN+rVV10": -0.65, "CCSD(T) on a cluster": -0.79, "HSE06-D3(BJ)": -0.79, "rev-vdW-DF2": -0.6, "RPBE": 0.19, "ωB97M-V": -0.75}], "agreement": {"margin": 0.03, "all methods but CCSD(T) on a cluster and RPBE": {"on_each_member's_sign": {"agree": 3, "disagree": 0}, "on_each_pair's_order": {"agree": 3, "disagree": 0}}, "all methods": {"on_each_member's_sign": {"agree": 0, "disagree": 3}, "on_each_pair's_order": {"agree": 0, "disagree": 1, "too_close_to_tell": 2}}, "HSE06-D3(BJ) against r²SCAN+rVV10": {"on_each_member's_sign": {"agree": 3, "disagree": 0}, "on_each_pair's_order": {"agree": 3, "disagree": 0}, "mean_difference": -0.113, "mean_absolute_difference_as_percent_of_the_mean_size": 20.2, "mean_absolute_difference_in_changes_between_members_as_percent_of_their_mean_size": 22.7}, "rev-vdW-DF2 against r²SCAN+rVV10": {"on_each_member's_sign": {"agree": 3, "disagree": 0}, "on_each_pair's_order": {"agree": 3, "disagree": 0}, "mean_difference": 0.0533, "mean_absolute_difference_as_percent_of_the_mean_size": 9.5, "mean_absolute_difference_in_changes_between_members_as_percent_of_their_mean_size": 13.6}, "ωB97M-V against r²SCAN+rVV10": {"on_each_member's_sign": {"agree": 3, "disagree": 0}, "on_each_pair's_order": {"agree": 3, "disagree": 0}, "mean_difference": -0.103, "mean_absolute_difference_as_percent_of_the_mean_size": 18.5, "mean_absolute_difference_in_changes_between_members_as_percent_of_their_mean_size": 4.5}, "RPBE against r²SCAN+rVV10": {"on_each_member's_sign": {"agree": 0, "disagree": 3}, "on_each_pair's_order": {"agree": 0, "disagree": 1, "too_close_to_tell": 2}, "mean_difference": 0.753, "mean_absolute_difference_as_percent_of_the_mean_size": 134.5, "mean_absolute_difference_in_changes_between_members_as_percent_of_their_mean_size": 109.1}, "CCSD(T) on a cluster against r²SCAN+rVV10": {"on_each_member's_sign": {"agree": 2, "disagree": 0}, "on_each_pair's_order": {"agree": 1, "disagree": 0}, "mean_difference": -0.14, "mean_absolute_difference_as_percent_of_the_mean_size": 22.4, "mean_absolute_difference_in_changes_between_members_as_percent_of_their_mean_size": 0.0}}}]}